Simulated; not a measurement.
{"formula": "Cu2Al2Te3S", "space_group": "C2", "property": "point defect", "of": {"defect": "Mg on Cu's site"}, "method": {"name": "HSE06 supercell at one k-point, with the atoms held where r²SCAN+rVV10 left them after a search in PBEsol, and corrected for its size", "program": "VASP 6.6.1, with our DFT code for the band gap and the permittivities, and pydefect 0.10.1 for the correction", "known_error": "Twenty donors' levels were 0.13 eV from measured ones on average, but the eight deeper than 0.1 eV were 0.3 off and the worst 1.2."}, "notes": ["Charges from +1 to −3 were calculated, in a supercell of 48 atoms whose images lie 10.9 Å apart. There, at one mean-value k-point, away from Γ, VASP relaxed 17 defect structures with PBEsol, and then, with r²SCAN+rVV10, the best at each charge that the defect held. A relaxation stops, often at its first step in the second functional, once it is predicted to gain under 4 meV more in the first or 8 meV in the second, and that gain is counted. One that runs out of steps may have up to 50 meV left. The size correction (after Kumagai and Oba) uses a static permittivity of 9.6 to 10.1 by axis.", "This Mg has its usual valence at a charge of +1, so at −1 the last electrons may be trapped on the host's atoms beside it, or lie in its own 3s shell. Only the nearest neighbours are listed, so longer bonds may be left out.", "The remaining notes are on the crystal's structure and ground state.", "r²SCAN+rVV10 puts Cu's and Ag's filled d levels too high, so such a compound's gap is typically 0.6 to 1.1 eV too narrow, and can close."], "structure": {"cell": {"a": 12.879, "b": 5.823, "c": 5.836, "beta": 116.21}, "sites": [["Cu", "4c", 0.1137, 0, 0.8369], ["Al", "4c", 0.1178, 0.4522, 0.387], ["Te", "2a", 0, 0.7277, 0], ["Te", "4c", 0.2496, 0.7212, 0.7611], ["S", "2b", 0, 0.229, 0.5]], "relaxed_in": "r²SCAN+rVV10", "starting_structure": "a calculated one from the Open Quantum Materials Database"}, "values": {"host_band_gap_eV": 2.06, "stable_charges": [1, -1], "transition_levels": [{"charges": "+1/-1", "above_valence_band_eV": 1.86, "below_conduction_band_eV": 0.2}]}, "ground_state": {"method": "r²SCAN+rVV10", "program": "our DFT code", "energy_above_hull_meV_per_atom": 33, "magnetic_order": "none"}, "notes_on_the_results": {"notes": ["VASP then ran HSE06 on three of the defect's structures and on the perfect cell, with the atoms held. Those are the states that were stable in r²SCAN or might become so, and the hybrid hasn't tested any other charge. The valence-band top is the perfect cell's highest level, moved by r²SCAN's step from its k-point to the true top, and the gap of 2.1 eV is HSE06's by our DFT code. These values leave out spin–orbit coupling, which narrows the ground state's gap by 0.07 eV.", "As the Fermi level rises through the gap, the defect's charge goes from +1 to −1. (+1/−1) lies 1.86 eV above the valence-band top and 0.20 eV below the conduction-band bottom. It takes more than one electron at once (negative U), and there the charge 0 lies 0.16 eV higher by a hydrogen-like estimate.", "Counting from the valence-band top, the study from r²SCAN+rVV10's energies, in the same gap, has (+1/−1) at 1.89 eV.", "At a charge of +1, it has 1 S at 2.44 Å and 3 Te at 2.72 Å, where Cu had 1 S at 2.29 Å and 3 Te at 2.56 to 2.61 Å. At a charge of −1, it has 1 S at 2.45 Å, 3 Te at 2.73 to 2.84 Å and 1 Al at 2.90 Å, where Cu had 1 S at 2.29 Å and 3 Te at 2.56 to 2.61 Å, and lies 0.3 Å off the site, and one Al atom has moved 1.3 Å towards the defect's site."]}, "run_times": {"this_property": ["Our DFT code, r²SCAN single point, 2 runs (8 atoms): 8 s (48 k-points) and 55 s (200 k-points) on 4 vCPUs.", "Our DFT code, r²SCAN single point with band energies, 3 runs (8 atoms): from 7 s (48 k-points, bands at 20 k-points) to 31 s (48 k-points, bands at 106 k-points) on 4 vCPUs, summing to 51 s.", "Our DFT code, HSE06 single point with band energies (8 atoms, 75 k-points, bands at 3 k-points): 91 s on 16 vCPUs (AMD EPYC).", "Our DFT code, r²SCAN DFPT Γ-point phonons, permittivity and Born charges with their ground state (8 atoms, 128 k-points, further k-points of its own for the field's response): 1.9 min on 16 vCPUs (AMD EPYC).", "pydefect, finite-size charge corrections, 20 runs: 2 to 3 s each on 4 vCPUs (AMD EPYC), summing to 48 s.", "Its runs, timed or not, include those on the perfect crystal, and the semilocal search for the defect's structures."]}}